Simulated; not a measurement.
{"formula": "Sb2O3", "space_group": "Pccn", "property": "lattice thermal conductivity", "of": {"temperature_K": 600}, "method": {"name": "the phonons' Boltzmann equation by relaxation times, with three-phonon and isotope scattering, and wave-like tunnelling between branches, on forces from r²SCAN", "program": "The DFT code and phono3py 4.13, with our own scripts for the force constants", "known_error": "In our tests near 300 K, some in PBEsol, crystals that were too anharmonic for this method or had imaginary modes came out at 0.3 to 4 times the measured value."}, "notes": ["An element's sites are numbered in the order in which the structure lists them.", "The values leave out spin–orbit coupling.", "The remaining notes are on the crystal's structure and ground state.", "The gap in r²SCAN is typically 20 to 30% too narrow, by our tests."], "caution": "Some of these results are doubtful; see the notes after them.", "structure": {"cell": {"a": 5.029, "b": 12.519, "c": 5.438}, "sites": [["Sb", "8e", 0.0465, 0.1274, 0.1786], ["O", "4c", 0.25, 0.25, 0.5247], ["O", "8e", 0.152, 0.0592, 0.8567]], "relaxed_in": "r²SCAN", "starting_structure": "a measured one from the Crystallography Open Database"}, "values": {"conductivity_W_per_m_K": null}, "ground_state": {"method": "r²SCAN", "program": "dft", "energy_above_hull_meV_per_atom": 0, "magnetic_order": "none"}, "notes_on_the_results": {"notes": ["The conductivity isn't settled, since the fitted force constants give imaginary phonons, among them one of 8i cm⁻¹ at Γ, with 77% of its kinetic energy on Sb and 23% on O (13% on O2 and 10% on O1), which may be the fit's error or a real instability.", "With the imaginary modes simply left out, phono3py gives 0.98 W/(m K) at 600 K, as a mean over directions, with principal values from 0.53 to 1.3. That is by relaxation times and tunnelling, and without four-phonon scattering. It may be far off, and counts as no value. In our test in DFT, five real crystals with modes of up to 110i cm⁻¹ came out at 0.3 to 1.9 times their measured conductivities.", "In its harmonic spectrum, by frozen waves, a mode at Γ or on the zone's boundary is too soft, beside the calculation's noise, to be sure of its frequency or that it's real.", "The remaining notes are on the crystal's structure and ground state.", "The crystal's relaxation moved far from the starting structure."]}, "run_times": {"this_property": ["Drawing of randomly displaced supercells: 2 s on 4 vCPUs (Intel Xeon).", "r²SCAN single point, 52 runs: from 10 s (100 atoms, 2 k-points) to 33 s (100 atoms, 2×2×2 k-mesh) on 16 vCPUs (AMD EPYC), summing to 13 min.", "r²SCAN single point, 22 runs: from 19 s (60 atoms, 4 k-points) to 28 s (80 atoms, 2 k-points) on 4 vCPUs (AMD EPYC), summing to 8.4 min.", "r²SCAN DFPT permittivity and Born charges with their ground state (20 atoms, 48 k-points, further k-points of its own for the field's response): 30 s on 16 vCPUs (AMD EPYC).", "phono3py, harmonic phonons, after a fit of force constants to given forces (20 atoms, 243 q-points): 53 s on 16 vCPUs (Intel Xeon).", "phono3py, phonon Boltzmann transport by relaxation times with three-phonon scattering, after a fit of force constants to given forces (20 atoms, 243 q-points): 92 s on 16 vCPUs (Intel Xeon).", "Together these used 4.7 vCPU-hours."]}}